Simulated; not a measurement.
{"formula": "Rb2Mn(SO4)2·6H2O", "space_group": "P2_1/c", "property": "orbital make-up of the electronic states", "method": {"name": "r²SCAN+U (U = 1.7 eV on Mn), with Löwdin's projections of the states", "program": "our DFT code", "known_error": "In our tests on eleven compounds of Cr to Ni, VASP's U, which acts on other orbitals than our DFT code's, gave the d states 1 to 9 points more of the valence edge, in one made the lowest empty state another band's, and moved the d states' centre up by up to 0.4 eV and the anion's p down by up to 0.6 in the five where those were compared, while another choice of orbitals often changes a share by 10 to 60% of itself."}, "notes": ["Our DFT code projects the states on free atoms' orbitals, made orthogonal by Löwdin's method, and our own script averages over energy, so counts and shares are approximate.", "A shell's centre is the mean energy of the middle 80% of its filled states, over all its element's atoms, and its marks are the means around their 10% and 90% points. Its count includes its share of the bonds, so a formally empty shell has one too.", "What a shell has below the lowest energy that is counted, as in the 2s bands of N, O and F, is left out, so its count can be short.", "Energies are from the valence-band top, and states are counted down to −12 eV, or −17 for Rb 4p. A shell may have gaps between its marks, so its centre is a mean and needn't be a level. Weight in a distant band can pull a mark far out, and the centre too.", "The U lowers the filled states of the shell that it acts on and raises the empty ones, so these figures depend on its size.", "The shares of the highest filled and the lowest empty state are means over any states that are degenerate with them. Those within 0.3 eV can differ, since a flatter band nearby can outweigh that state.", "These states are calculated without spin–orbit coupling, which would split Rb 4p.", "The remaining notes are on the crystal's structure and ground state.", "In our tests on oxides of divalent Mn or Ni, the gap in r²SCAN with a U was mostly too narrow, by up to 1.8 eV.", "r²SCAN+U can choose the wrong magnetic order, or give one to a crystal that really has none."], "caution": "Some of these results are doubtful; see the notes after them.", "structure": {"cell": {"a": 6.265, "b": 12.537, "c": 9.226, "beta": 105.67}, "sites": [["Rb", "4e", 0.3472, 0.1507, 0.6337], ["Mn", "2a", 0, 0, 0], ["H", "4e", 0.0168, 0.6913, 0.6542], ["H", "4e", 0.0781, 0.6024, 0.7788], ["H", "4e", 0.0921, 0.1285, 0.2515], ["H", "4e", 0.3227, 0.0961, 0.2233], ["H", "4e", 0.3316, 0.6478, 0.5242], ["H", "4e", 0.349, 0.5649, 0.4015], ["S", "4e", 0.272, 0.6363, 0.0948], ["O", "4e", 0.0172, 0.1177, 0.823], ["O", "4e", 0.0594, 0.6745, 0.1192], ["O", "4e", 0.1683, 0.1157, 0.1735], ["O", "4e", 0.2298, 0.572, 0.9559], ["O", "4e", 0.3086, 0.572, 0.4966], ["O", "4e", 0.3918, 0.5689, 0.224], ["O", "4e", 0.4148, 0.7291, 0.0852]], "relaxed_in": "r²SCAN+U (U = 1.7 eV on Mn)", "starting_structure": "a measured one from the Crystallography Open Database"}, "values": {"filled_shells": {"Rb 4p": {"electrons_per_atom": 6.0, "centre_eV": -9.67, "lower_mark_eV": -9.8, "upper_mark_eV": -9.4}, "Mn 3d": {"electrons_per_atom": 5.2, "centre_eV": -1.93, "lower_mark_eV": -4.8, "upper_mark_eV": -0.1}, "H 1s": {"electrons_per_atom": 0.4, "centre_eV": -8.26, "lower_mark_eV": -9.6, "upper_mark_eV": -5.6}, "S 3p": {"electrons_per_atom": 1.2, "centre_eV": -6.99, "lower_mark_eV": -8.4, "upper_mark_eV": -5.1}, "O 2p": {"electrons_per_atom": 5.0, "centre_eV": -4.37, "lower_mark_eV": -8.4, "upper_mark_eV": -1.6}}, "shares_within_0.3_eV_of_the_valence_band_top_percent": {"Mn 3d": 62, "O 2p": 33, "the rest": 5}, "shares_within_0.3_eV_of_the_conduction_band_bottom_percent": {"H 1s": 12, "O 2p": 2, "the rest": 85}, "shares_of_the_highest_filled_state_percent": {"Mn 3d": 61, "O 2p": 35, "the rest": 4}, "shares_of_the_lowest_empty_state_percent": {"H 1s": 11, "O 2p": 1, "the rest": 88}, "other_spins_edge_below_the_valence_band_top_eV": 1.48, "other_spins_edge_above_the_conduction_band_bottom_eV": 0.13, "top_and_bottom_have_opposite_spins": false}, "ground_state": {"method": "r²SCAN+U", "program": "our DFT code", "energy_above_hull_meV_per_atom": 0, "magnetic_order": "ferromagnetic", "kind_of_order_is_decided_in_this_method": false}, "notes_on_the_results": {"notes": ["The highest energy at which Rb 4p holds most of the states is −9.44 eV, and the next band begins 0.40 eV above that.", "The rest of the states lies in shells that aren't named, such as most elements' outer s, or in no orbital, as between the atoms. At the conduction-band bottom it is so large that the named shells are a poor description. Most metals' empty p shells aren't projected on, so their neighbours' counts and shares take in part of that weight.", "The remaining notes are on the crystal's structure and ground state.", "The magnetic order is undecided, since the lowest states are too close to rank with confidence.", "The gap depends on the order: in r²SCAN+U and on the same k-points, another state, with opposed spins and no net moment, has a gap that is 0.07 eV wider."]}, "run_times": {"this_property": ["Our DFT code, r²SCAN+U single point with density of states (62 atoms, 36 k-points, 315-point k-mesh for the density of states, spin-polarised): 5.8 min on 16 vCPUs (AMD EPYC)."]}}